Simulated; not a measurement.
{"formula": "HfCoCuGa", "space_group": "F-43m", "property": "relaxed structure and formation energy", "method": {"name": "r²SCAN", "program": "dft", "known_error": "On magnetic metals in our tests, it missed measured formation enthalpies by 0.08 eV per atom and volumes by 2% on average. Its competing phases and elements may have used any of our builds. Put on one zero, their energies agreed within 0.13 meV per atom in nine of ten, but about one magnetic run in fifty ended in another state."}, "notes": ["A learned potential took the relaxation's first steps, and DFT finished it. No distortion of lower symmetry was looked for, except any that an order of spins or orbitals brings, so the crystal may be unstable against one.", "The values with spin–orbit coupling rest on a further run, with no atom moved and the spins started along c. All the others leave it out.", "The hull is built from a list of measured and predicted phases of these elements, in the same method. Most of those were relaxed by a learned potential and then loosely by DFT, which in a few left the potential's cell as it was.", "In our tests the cohesive energies of 22 transition metals missed by 0.4 eV per atom on average, and a compound carries its elements' errors in proportion.", "The states at the Fermi level are averaged over about 0.1 eV.", "Our list of phases has no other structure of this formula, so none was compared.", "r²SCAN puts the magnetic metals Cr, Fe and Co too low in energy beside many of their compounds, so one that has been made can seem unstable, most of all where that element is among its competing phases. In our tests, the formation energies of CoSb, Co₂P, Zr₂Co, HfCo₂, FeGe, FeSi and Cr₃Si lay about 0.1 to 0.2 eV per atom above measured ones, but those of Pt's alloys with Cr or Fe (CrPt₃, FePt, FePt₃ and Fe₃Pt) lay about as far below.", "r²SCAN can give a metal moments that are too large, or that the real one lacks, and can choose the wrong order."], "caution": "Some of these results are doubtful; see the notes after them.", "structure": {"cell": {"a": 6.101}, "sites": [["Hf", "4a", 0, 0, 0], ["Co", "4c", 0.25, 0.25, 0.25], ["Cu", "4d", 0.75, 0.75, 0.75], ["Ga", "4b", 0.5, 0.5, 0.5]], "relaxed_in": "r²SCAN", "before_relaxation": {"source": "a calculated one from the Open Quantum Materials Database", "space_group": "F-43m", "cell": {"a": 6.106}, "sites": [["Hf", "4a", 0, 0, 0], ["Co", "4c", 0.25, 0.25, 0.25], ["Cu", "4d", 0.75, 0.75, 0.75], ["Ga", "4b", 0.5, 0.5, 0.5]]}}, "values": {"formation_energy_eV_per_atom": -0.317, "energy_above_hull_meV_per_atom": 86, "cohesive_energy_eV_per_atom": 4.77, "band_gap_eV": 0.0, "states_at_fermi_level_per_eV_per_atom": 0.29, "unenhanced_sommerfeld_coefficient_mJ_per_K2_per_mol_of_atoms": 0.69, "density_g_per_cm3": 10.84, "volume_Å3_per_atom": 14.2, "magnetic_order": "antiferromagnetic", "kind_of_order_is_decided_in_this_method": true, "net_moment_μB_per_formula_unit": 0.0, "formation_energy_with_spin_orbit_eV_per_atom": -0.317, "band_gap_with_spin_orbit_eV": 0.0, "states_at_fermi_level_with_spin_orbit_per_eV_per_atom": 0.29, "dimensions_of_bonding": 3, "is_polar": false, "nearest_neighbours_Å": {"Co–Ga": 2.64, "Hf–Co": 2.64, "Hf–Cu": 2.64}, "neighbours": {"Hf": "4 Co at 2.64 Å, 4 Cu at 2.64 Å and 6 Ga at 3.05 Å", "Co": "4 Hf at 2.64 Å, 4 Ga at 2.64 Å and 6 Cu at 3.05 Å", "Cu": "4 Hf at 2.64 Å, 4 Ga at 2.64 Å and 6 Co at 3.05 Å", "Ga": "4 Co at 2.64 Å, 4 Cu at 2.64 Å and 6 Hf at 3.05 Å"}, "lowest_mixture_of_other_formulas": [{"formula": "Co2HfGa", "space_group": "Fm-3m", "share_of_atoms": 0.5, "formation_energy_eV_per_atom": -0.457, "structure_is_from": "the Materials Project"}, {"formula": "HfCuGa", "space_group": "P6_3mc", "share_of_atoms": 0.375, "formation_energy_eV_per_atom": -0.467, "structure_is_from": "Alexandria"}, {"formula": "Cu", "share_of_atoms": 0.125}], "energy_above_that_mixture_meV_per_atom": 86}, "notes_on_the_results": {"notes": ["The formation energy is relative to hcp Hf, ferromagnetic fcc Co (lower in r²SCAN than its usual form), fcc Cu and α-Ga.", "In its magnetic order, a distortion strains the crystal by up to 0.5% and shifts atoms by up to 0.02 Å, which is averaged out in the structure that is given.", "It has no gap, as the valence and conduction bands overlap, by at least 0.45 eV.", "With spin–orbit coupling it has no gap, as the valence and conduction bands overlap by at least 0.43 eV. Without it there is none, as they overlap by at least 0.45 eV. The two overlaps come from different k-points, so a change in them needn't all be the coupling's."]}, "run_times": {"relaxation_and_ground_state": ["The learned potential PET-OMat, first guess at the structure, which DFT may not use (4 atoms): 8 s on 4 vCPUs (AMD EPYC).", "r²SCAN single point, 7 runs: from 7 s (4 atoms, 9×9×9 k-mesh, light settings) to 40 s (8 atoms, 512 k-points, spin-polarised, light settings) on 4 vCPUs (Intel Xeon), summing to 2.3 min.", "r²SCAN single point, 2 runs (spin-polarised): 16 s (16 atoms, 256 k-points, light settings) and 19 s (8 atoms, 864 k-points) on 16 vCPUs (Intel Xeon).", "r²SCAN relaxation (4 atoms, 9×9×9 k-mesh, spin-polarised, 5 steps): 18 s on 4 vCPUs (Intel Xeon).", "r²SCAN relaxation, 2 runs (spin-polarised): 21 s (4 atoms, 16×16×16 k-mesh, 4 steps) and 21 s (8 atoms, 392 k-points, 5 steps) on 16 vCPUs (Intel Xeon).", "r²SCAN single point with band energies, 3 runs (8 atoms, 864 k-points, spin-polarised): from 20 s (bands at 19 k-points) to 96 s (bands at 213 k-points) on 16 vCPUs (Intel Xeon), summing to 3.2 min.", "r²SCAN single point with density of states (8 atoms, 196 k-points, 1,568-point k-mesh for the density of states, spin-polarised): 9 s on 16 vCPUs (AMD EPYC).", "r²SCAN+SOC single point with density of states (8 atoms, 196 k-points, 1,568-point k-mesh for the density of states): 1.9 min on 16 vCPUs (Intel Xeon).", "r²SCAN+SOC single point with band energies (8 atoms, 196 k-points, bands at 10 k-points): 52 s on 16 vCPUs (Intel Xeon).", "Together these used 2.2 vCPU-hours."]}}